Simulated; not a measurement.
{"formula": "Rb4K2Be2O5", "space_group": "C2/m", "property": "refractive index and optical absorption", "method": {"name": "r²SCAN by independent particles, moved to HSE06's gap, without excitons, local fields, phonons or spin–orbit coupling", "program": "dft", "known_error": "In our tests on 54 crystals with direct gaps over 1.2 eV, it missed the refractive index measured below the gap by 3% on average, while Abbe numbers were about a quarter too high, and absorption near the edge was often only half the measured."}, "notes": ["The onsets share the error of HSE06's gap. In our tests on 150 semiconductors to which it gave 1 to 4 eV, HSE06 missed the measured gap by 0.3 eV on average, and was up to about 1 eV too narrow in ionic ones.", "The remaining notes are on the crystal's structure and ground state.", "The gap in r²SCAN is typically 20 to 30% too narrow, by our tests."], "structure": {"cell": {"a": 6.582, "b": 11.31, "c": 6.486, "beta": 95.87}, "sites": [["Rb", "4g", 0, 0.2429, 0], ["Rb", "4i", 0.3393, 0, 0.682], ["K", "4h", 0, 0.2264, 0.5], ["Be", "4i", 0.1792, 0, 0.1864], ["O", "2a", 0, 0, 0], ["O", "8j", 0.2316, 0.3803, 0.7211]], "relaxed_in": "r²SCAN", "starting_structure": "a guess, made by putting other elements into another crystal's structure, and relaxing or resizing it with learned potentials"}, "values": {"refractive_index_at_long_wavelengths": 1.68, "electronic_permittivity": 2.81, "refractive_index_at_589_nm": 1.7, "birefringence_at_long_wavelengths": 0.005, "birefringence_at_589_nm": 0.003, "abbe_number": 32, "onset_of_direct_absorption_at_1_per_μm_eV": 4.22, "onset_above_band_gap_eV": 0.58, "onset_of_direct_absorption_at_10_per_μm_eV": 5.51, "direct_absorption_at_589_nm_per_μm": 0, "efficiency_of_an_ideal_solar_cell_0.5_μm_thick_by_direct_absorption_percent": 0.0}, "ground_state": {"method": "r²SCAN", "program": "dft", "energy_above_hull_meV_per_atom": 7, "magnetic_order": "none"}, "notes_on_the_results": {"notes": ["Every transition is moved up by 0.90 eV, which makes the least direct gap 3.65 eV, as in HSE06. That is also its band gap.", "The transition across r²SCAN's least direct gap, at Γ, is forbidden or nearly so: its Kane energy 2|p|²/m is under 0.01 eV. The first transition at that point whose mean Kane energy is 1 eV or more lies 0.54 eV higher.", "Direct absorption that is under 1 per μm, but can still matter in a thick piece, begins at the least direct gap of 3.65 eV.", "Some polarisation reaches 1 per μm at 4.19 eV, and at 4.54 eV all of them do, a spread of 0.35 eV. The first polarisation lies at 46° from c and the last at 41° from a, 89° apart.", "Up to 11 eV, the mean ε₂, smoothed by 0.1 eV, has peaks of 2.6 at 6.5 eV, 2.5 at 8.5 eV and 1.8 at 9.8 eV."]}, "run_times": {"this_property": ["HSE06 single point with band energies (13 atoms, 36 k-points, bands at 3 k-points): 30 s on 16 vCPUs (Intel Xeon).", "r²SCAN single point with independent-particle optics (13 atoms, 80 k-points, 92 bands, k·p interpolation between the k-points): 63 s on 4 vCPUs (Intel Xeon).", "r²SCAN single point with independent-particle optics (13 atoms, 80 k-points, 1 k-point for the optics, 24 empty bands): 23 s on 4 vCPUs (Intel Xeon).", "Together these used 14 vCPU-minutes."]}}